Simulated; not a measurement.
{"formula": "K3Ba2NpO6", "space_group": "C2/m", "property": "relaxed structure and formation energy", "method": {"name": "r²SCAN+U (U = 1 eV on Np)", "program": "dft", "known_error": "On 18 oxides and halides of Np and Pu in our tests, each left out of the fit of its elements' energies, it missed measured formation enthalpies by 0.04 eV per atom on average, but, partly against estimated enthalpies, it put some halides 0.05 to 0.27 too low."}, "notes": ["A learned potential took the relaxation's first steps, and DFT finished it. No distortion of lower symmetry was looked for, except any that an order of spins or orbitals brings, so the crystal may be unstable against one.", "The values with spin–orbit coupling rest on a further run, with no atom moved and the spins started along c. All the others leave it out.", "The hull is built from a list of measured and predicted phases of these elements, in the same method. Most of those were relaxed by a learned potential and then loosely by DFT, which in a few left the potential's cell as it was.", "The energies of the metals with a U, and of O₂, F₂ and Cl₂, each have a shift that is fitted to measured formation enthalpies.", "A label such as K1 counts that element's sites, in the structure's order.", "The formation energy is relative to bcc K, bcc Ba, Np's fitted energy and O₂'s fitted energy.", "Our list of phases has no other structure of this formula, so none was compared.", "The moments on neptunium are the spins alone, without the orbital moment, which opposes the spin and is usually as large or larger. The real moments on neptunium, and their order, may be quite different, or they may vanish.", "Neptunium has no stable isotope, so this crystal is radioactive.", "The formation energy isn't corrected for spin–orbit coupling.", "In our tests on NpO₂ and PuO₂, the gap in r²SCAN+U was 0.9 to 1.4 eV too narrow (against the measured gaps in McCleskey et al., J. Appl. Phys. 113, 013515, 2013).", "With spin–orbit coupling a gap in r²SCAN+U is usually too narrow, so it needn't be nearer the real one than the gap without.", "r²SCAN+U can choose the wrong magnetic order, or give one to a crystal that really has none."], "caution": "Some of these results are doubtful; see the notes after them.", "structure": {"cell": {"a": 6.577, "b": 11.386, "c": 6.539, "beta": 109.57}, "sites": [["K", "2a", 0, 0, 0], ["K", "4g", 0, 0.3417, 0], ["Ba", "4h", 0, 0.1672, 0.5], ["Np", "2d", 0, 0.5, 0.5], ["O", "4i", 0.2868, 0, 0.6924], ["O", "8j", 0.2048, 0.3627, 0.6982]], "relaxed_in": "r²SCAN+U (U = 1 eV on Np)", "before_relaxation": {"source": "a calculated one from the Alexandria database", "space_group": "C2/m", "cell": {"a": 6.614, "b": 11.513, "c": 6.655, "beta": 109.46}, "sites": [["K", "2a", 0, 0, 0], ["K", "4g", 0, 0.3448, 0], ["Ba", "4h", 0, 0.1676, 0.5], ["Np", "2d", 0, 0.5, 0.5], ["O", "4i", 0.2885, 0, 0.6913], ["O", "8j", 0.2018, 0.3634, 0.6967]]}}, "values": {"formation_energy_eV_per_atom": -2.613, "energy_above_hull_meV_per_atom": 0, "band_gap_eV": 1.68, "gap_is_direct": false, "least_direct_gap_eV": 1.77, "density_g_per_cm3": 5.22, "volume_Å3_per_atom": 19.23, "magnetic_order": "ferromagnetic", "kind_of_order_is_decided_in_this_method": false, "net_moment_μB_per_formula_unit": 2.0, "band_gap_with_spin_orbit_eV": 1.56, "dimensions_of_bonding": 3, "is_polar": false, "nearest_neighbours_Å": {"Np–O": 2.17, "Ba–O": 2.68, "K–O": 2.71}, "neighbours": {"K1": "6 O (4 at 2.75 and 2 at 3.19 Å) [KO₆ octahedron, uneven bonds, angles 69 to 111°]", "K2": "6 O (2 at 2.71, 2 at 2.75 and 2 at 3.24 Å) [KO₆ octahedron, uneven bonds, angles 70 to 103°]", "Ba": "6 O (2 at 2.68, 2 at 2.69 and 2 at 2.70 Å)", "Np": "6 O (2 at 2.17 and 4 at 2.18 Å) [NpO₆ octahedron]", "O1": "1 Np at 2.17 Å, 2 Ba at 2.68 Å and 3 K (2 at 2.71 and 1 at 3.19 Å)", "O2": "1 Np at 2.18 Å, 2 Ba at 2.69 and 2.70 Å and 3 K (2 at 2.75 and 1 at 3.24 Å)"}, "shortest_distances_of_other_pairs_Å": {"K–K": 3.6, "K–Np": 3.73, "K–Ba": 3.78, "Ba–Np": 3.79, "Ba–Ba": 3.79}, "lowest_mixture_of_other_formulas": [{"formula": "K4NpO5", "space_group": "P-1", "share_of_atoms": 0.417, "formation_energy_eV_per_atom": -2.35, "structure_is_by_analogy": true}, {"formula": "BaO", "space_group": "Fm-3m", "share_of_atoms": 0.333, "formation_energy_eV_per_atom": -2.833, "structure_is_from": "the Materials Project"}, {"formula": "K2NpO3", "space_group": "C2/c", "share_of_atoms": 0.25, "formation_energy_eV_per_atom": -2.644, "structure_is_by_analogy": true}], "energy_above_that_mixture_meV_per_atom": -28}, "notes_on_the_results": {"notes": ["The lowest orders that were compared lie within 1 meV per magnetic atom of each other, so in this method the crystal would order only below about 10 K, if at all, unless other pairs of spins couple more strongly.", "Through its 6 O, Ba shares edges with 3 Ba and 3 Np. Through its 6 O, Np shares edges with 6 Ba. That count leaves out K.", "The relaxed crystal is itself among the listed phases, one from Alexandria.", "The magnetic order is undecided, since the lowest states are too close to rank with confidence.", "The gap depends on the order: in r²SCAN+U and on the same k-points, another state, with opposed spins and no net moment, has a gap that is 0.11 eV wider.", "Occupations of the f shells' natural orbitals, out of 1 for each spin, with U = 1 eV on Np: Np, majority 1.00, 0.99, 0.30, 0.28, 0.18, 0.11, 0.10 and minority 0.18, 0.17, 0.16, 0.09, 0.08, 0.05, 0.00. These 5f orbitals are found without spin–orbit coupling, which would mix them, so the real states are combinations of them.", "The electrons with a U may settle in several states, and this is the lowest that a search found in this cell.", "The band gap is indirect, from a point near k = (0.58, 0, −0.46) to a point near k = (0, 0.76, 0). Both edges of the gap belong to the majority spin. The least direct gap within one spin lies at the zone-boundary point k = (0, 1, 0). Here k is in the reciprocal axes of the conventional cell."]}, "run_times": {"relaxation_and_ground_state": ["The learned potential PET-OMat, first guess at the structure, which DFT may not use (12 atoms): 8 s on 4 vCPUs (AMD EPYC).", "r²SCAN+U single point, 11 runs: from 14 s (12 atoms, 36 k-points, light settings) to 82 s (24 atoms, 20 k-points, spin-polarised, light settings) on 4 vCPUs (Intel Xeon), summing to 8.8 min.", "r²SCAN+U single point, 6 runs (spin-polarised): from 33 s (24 atoms, 24 k-points, light settings) to 63 s (24 atoms, 96 k-points) on 16 vCPUs, summing to 4.7 min.", "r²SCAN+U search for the lowest filling of the orbitals, 2 runs (12 atoms, 18 k-points, spin-polarised, light settings): 36 to 45 s each on 4 vCPUs (Intel Xeon).", "r²SCAN+U relaxation (12 atoms, 36 k-points, spin-polarised, 6 steps): 64 s on 16 vCPUs (Intel Xeon).", "r²SCAN+U single point with band energies, 2 runs (12 atoms, 192 k-points, spin-polarised): 52 s (bands at 26 k-points) and 54 s (bands at 119 k-points) on 16 vCPUs (Intel Xeon).", "r²SCAN+U single point with band energies (12 atoms, 3×3×3 k-mesh, bands at 15 k-points, spin-polarised): 44 s on 4 vCPUs (Intel Xeon).", "r²SCAN+U+SOC single point with band energies, 2 runs (12 atoms, 3×3×3 k-mesh): 34 s (bands at 15 k-points) and 7.5 min (with a search for the band edges over many further k-points) on 16 vCPUs.", "Together these used 4.9 vCPU-hours."]}}